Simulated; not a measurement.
{"formula": "CrNiP2", "space_group": "Pmc2_1", "property": "magnetic ground state among collinear orders", "method": {"name": "r²SCAN", "program": "dft", "known_error": "On metals of V to Ni other than oxides and halides in our tests, it told rightly whether a magnet has a net moment or is an antiferromagnet in 82 of 96, made strong magnets' net moments 14% too large on average, and gave moments to 13 of 22 that have no magnetic order. Its competing phases and elements may have used any of our builds. Put on one zero, their energies agreed within 0.13 meV per atom in nine of ten, but about one magnetic run in fifty ended in another state."}, "notes": ["The moments are spins alone, and a site's is that within a sphere whose radius is about 0.4 of its atom's shortest bond.", "A label such as P1 counts that element's sites, in the structure's order.", "r²SCAN puts the magnetic metals Cr, Fe and Co too low in energy beside many of their compounds, so one that has been made can seem unstable, most of all where that element is among its competing phases.", "Plain r²SCAN's moments in the antiferromagnetic metals that we tested were about right where the measured ones are large, but 1 to 2 μB too high where those are about 2 μB or less. Plain r²SCAN also gives moments, small or large, to many metals that have no magnetic order."], "caution": "Some of these results are doubtful; see the notes after them.", "structure": {"cell": {"a": 3.235, "b": 5.792, "c": 5.249}, "sites": [["Cr", "2a", 0, 0.0526, 0], ["Ni", "2b", 0.5, 0.4509, 0.001], ["P", "2a", 0, 0.3227, 0.3146], ["P", "2b", 0.5, 0.1822, 0.6889]], "relaxed_in": "r²SCAN", "starting_structure": "a calculated one, made by putting other elements into a structure from the Materials Project or the Crystallography Open Database and relaxing it with the learned potential PET-OMat"}, "values": {"magnetic_order": "antiferromagnetic", "kind_of_order_is_decided_in_this_method": true, "net_moment_μB_per_formula_unit": 0.0, "site_moments_μB": {"Cr": [1.6, -1.6], "P1": [0.06, -0.06]}, "list_of_orders": [{"order": "the ground state's order (spins opposed in none of the Cr–Cr pairs at 2.68 Å, all at 3.29 Å and none at 5.79 Å)", "energy_meV_per_magnetic_atom": -51}, {"order": "spins opposed in none of the Cr–Cr pairs at 2.68 Å, all at 3.29 Å and all at 5.79 Å", "energy_meV_per_magnetic_atom": -16.2}, {"order": "spins opposed in none of the Cr–Cr pairs at 2.68 Å, none at 3.29 Å and all at 5.79 Å", "energy_meV_per_magnetic_atom": -10.6}, {"order": "spins opposed in half of the Cr–Cr pairs at 2.68 Å, all at 3.29 Å and none at 5.79 Å", "energy_meV_per_magnetic_atom": -2.7}, {"order": "parallel spins", "energy_meV_per_magnetic_atom": 0}, {"order": "spins opposed in all of the Cr–Cr pairs at 2.68 Å, none at 3.29 Å and all at 5.79 Å", "energy_meV_per_magnetic_atom": 22}]}, "ground_state": {"method": "r²SCAN", "program": "dft", "energy_above_hull_meV_per_atom": 44}, "notes_on_the_results": {"notes": ["By their coarse meshes of k-points, the list's energies can be several meV off.", "Spins are parallel out to 2.69 Å, and opposed in all of the Cr–Cr pairs at 3.24 Å and in all at 4.21 Å. The spins form alternating (100) layers, 3.2 Å apart.", "This is the lowest state found from 18 collinear starts. The list's distances and energies, per Cr, are from rougher runs with fewer k-points, on the structure relaxed from parallel spins. With the two compared states relaxed and with the full k-points, this state lies 67 meV per Cr below parallel spins. The list leaves out further states, from +14.5 up."]}}